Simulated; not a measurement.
{"formula": "SnSe", "space_group": "Cmcm", "property": "shifts of the vibrations at Γ with pressure", "method": {"name": "harmonic modes at Γ, from force constants by displacements in r²SCAN+rVV10, in cells with 1% less and more volume, with the shape and atoms relaxed", "program": "The DFT code, with our own scripts for the modes and their slopes", "known_error": "In our tests on 14 insulators without moments, half of 62 measured slopes, all under 10 cm⁻¹ per GPa, were met within 0.4, and nine in ten within 1.1."}, "notes": ["A Grüneisen parameter is −d ln ν/d ln V, and a slope is that times the frequency over the bulk modulus, both at zero pressure and 0 K.", "A line whose frequency is imaginary or zero is given no shift.", "Under 50 cm⁻¹ neither a Grüneisen parameter nor a slope counts as a value, since a small error in the forces can change them much.", "In our tests, two codes' Grüneisen parameters differed by up to 0.15 for lines above 170 cm⁻¹, and mostly by up to 0.4 for those from 90 to 150, and none under 90 was compared. For a line near 90 cm⁻¹ that pressure softens fast, they were −5.9 and −4.4.", "Polar modes are taken at their transverse frequencies.", "A negative frequency is an imaginary one.", "The values leave out spin–orbit coupling.", "The remaining notes are on the crystal's structure and ground state.", "A real form can lie above another if it is made at high pressure or temperature. DFT can also misrank two forms, as r²SCAN puts rutile above anatase, and hcp Co above bcc."], "caution": "Some of these results are doubtful; see the notes after them.", "values": {"highest_mode_slope_cm-1_per_GPa": null, "highest_mode_gruneisen_parameter": null, "least_gruneisen_parameter_of_modes_from_50_cm-1": null, "modes": [{"frequency_cm-1": -66, "symmetry": "B1u", "allowed_in": "infrared", "gruneisen_parameter": null, "slope_cm-1_per_GPa": null, "kinetic_energy_and_motion": "Se 60%, Sn 40%; stretches Sn–Se"}, {"frequency_cm-1": -49, "symmetry": "B3u", "allowed_in": "infrared", "gruneisen_parameter": null, "slope_cm-1_per_GPa": null, "kinetic_energy_and_motion": "Se 60%, Sn 40%; stretches Sn–Se"}, {"frequency_cm-1": -19, "symmetry": "B1g", "allowed_in": "Raman", "gruneisen_parameter": null, "slope_cm-1_per_GPa": null, "kinetic_energy_and_motion": "Sn 100%"}, {"frequency_cm-1": 29, "symmetry": "B3g", "allowed_in": "Raman", "gruneisen_parameter": null, "slope_cm-1_per_GPa": null, "kinetic_energy_and_motion": "Sn 100%"}, {"frequency_cm-1": 72, "symmetry": "Ag", "allowed_in": "Raman", "gruneisen_parameter": null, "slope_cm-1_per_GPa": null, "kinetic_energy_and_motion": "Sn 64%, Se 36%"}, {"frequency_cm-1": 104, "symmetry": "B1g", "allowed_in": "Raman", "gruneisen_parameter": null, "slope_cm-1_per_GPa": null, "kinetic_energy_and_motion": "Se 100%"}, {"frequency_cm-1": 104, "symmetry": "B3g", "allowed_in": "Raman", "gruneisen_parameter": null, "slope_cm-1_per_GPa": null, "kinetic_energy_and_motion": "Se 100%"}, {"frequency_cm-1": 157, "symmetry": "B2u", "allowed_in": "infrared", "gruneisen_parameter": null, "slope_cm-1_per_GPa": null, "kinetic_energy_and_motion": "Se 60%, Sn 40%"}, {"frequency_cm-1": 170, "symmetry": "Ag", "allowed_in": "Raman", "gruneisen_parameter": null, "slope_cm-1_per_GPa": null, "kinetic_energy_and_motion": "Se 64%, Sn 36%"}], "bulk_modulus_GPa": 34, "percent_change_of_axes_for_1_percent_of_volume": {"a": 0.2, "b": 0.53, "c": 0.27}}, "measured": ["Measured on SnSe (alpha-SnSe, GeS type, orthorhombic Pnma): bulk modulus 31.1 GPa (synchrotron powder XRD in DAC)."], "structure": {"cell": {"a": 4.249, "b": 11.787, "c": 4.224}, "sites": [["Sn", "4c", 0, 0.1252, 0.25], ["Se", "4c", 0, 0.3547, 0.25]], "relaxed_in": "r²SCAN+rVV10", "starting_structure": "a measured one from the Crystallography Open Database"}, "ground_state": {"method": "r²SCAN+rVV10", "program": "dft", "energy_above_hull_meV_per_atom": 20, "magnetic_order": "none"}, "notes_on_the_results": {"notes": ["An imaginary frequency means that in r²SCAN+rVV10 the crystal would distort along that vibration. Moving the atoms along the vibration at 66i cm⁻¹ would lower the space group to Cmc2_1.", "No shift counts as a value, since the structure is unstable as calculated.", "Its harmonic spectrum, by frozen waves, has a mode of 64i cm⁻¹ at Γ, so the crystal may distort at 0 K, and all of this is for the undistorted structure.", "The remaining notes are on the crystal's structure and ground state.", "The crystal lies 20 meV per atom above another structure of this formula, one from the Materials Project in space group Pnma.", "In r²SCAN+rVV10, a gap as narrow as this crystal's is often half the real one, or less."]}, "run_times": {"this_property": ["r²SCAN+rVV10 relaxation in a fixed cell, 2 runs (4 atoms, 420 k-points, 1 step): 10 s each on 4 vCPUs (AMD EPYC).", "r²SCAN+rVV10 relaxation in a fixed cell, 4 runs (4 atoms, 420 k-points): from 5 s (1 step) to 8 s (4 steps) on 16 vCPUs (AMD EPYC), summing to 28 s.", "r²SCAN+rVV10 finite-difference Γ-point phonons with their ground state, 3 runs (4 atoms, 420 k-points): 19 to 23 s each on 16 vCPUs (AMD EPYC), summing to 63 s.", "Together these used 26 vCPU-minutes."]}}